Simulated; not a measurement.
{"formula": "Sc3HfZr", "space_group": "C2/m", "property": "plasma frequency and Fermi velocity", "method": {"name": "r²SCAN", "program": "The DFT code and BoltzTraP2 26.3.1", "known_error": "In our tests on 28 metals, its plasma frequencies missed the measured ones by 13% in the median and were mostly too high, most of all in the magnets Fe and FeSn, at 1.7 and 2.6 times the measured."}, "notes": ["BoltzTraP2 interpolated the bands from 5175 irreducible k-points. The sums over the Fermi surface are at 300 K, without spin–orbit coupling. The plasma frequency is Drude's, unscreened. All electrons are taken to have one mean free path λ, which isn't calculated. Correlations that make electrons heavier are left out."], "values": {"plasma_frequency_eV": 2.53, "rms_fermi_velocity_1e5_m_per_s": 2.09, "resistivity_times_mean_free_path_1e-16_ohm_m2": 17.3, "lowest_plasma_frequency_eV": 2.11, "highest_plasma_frequency_eV": 3.11, "resistivity_times_mean_free_path_along_best_axis_1e-16_ohm_m2": 11.5, "resistivity_times_mean_free_path_along_worst_axis_1e-16_ohm_m2": 25.1}, "structure": {"cell": {"a": 15.024, "b": 3.191, "c": 10.929, "beta": 114.18}, "sites": [["Sc", "4i", 0.1207, 0, 0.2337], ["Sc", "4i", 0.165, 0, 0.5468], ["Sc", "4i", 0.2126, 0, 0.8546], ["Hf", "4i", 0.4752, 0, 0.3481], ["Zr", "4i", 0.4285, 0, 0.0496]], "relaxed_in": "r²SCAN", "starting_structure": "a calculated one from the Alexandria database"}, "ground_state": {"method": "r²SCAN", "program": "dft", "energy_above_hull_meV_per_atom": 65, "magnetic_order": "none"}, "notes_on_the_results": {"notes": ["The plasma frequency is 3.11 eV along b, 2.27 at 6° from c and 2.11 at 6° from the normal to the bc plane, with a root mean square of 2.53. On their own k-mesh, these sums have 1.34 states per eV and atom at the Fermi level.", "The resistivity times λ is 11.5 × 10⁻¹⁶ Ω m² along b, 21.1 at 4° from c and 25.1 at 4° from the normal to the bc plane, with a harmonic mean of 17.3."]}, "run_times": {"this_property": ["r²SCAN single point with band energies, 12 runs (10 atoms, 225 k-points): from 17 s (bands at 111 k-points) to 65 s (bands at 1,725 k-points) on 16 vCPUs (AMD EPYC), summing to 6.8 min.", "BoltzTraP2, band interpolation and Boltzmann transport, 4 runs (10 atoms, 11 bands): from 3 s (111 irreducible k-points) to 16 s (1,811 irreducible k-points) on 4 vCPUs (AMD EPYC), summing to 26 s.", "BoltzTraP2, band interpolation and Boltzmann transport (10 atoms, 11 bands, 5,175 irreducible k-points): 82 s on 32 vCPUs (AMD EPYC).", "Together these used 2.6 vCPU-hours."]}}